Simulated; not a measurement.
{"formula": "ZnAl2Se3S", "space_group": "P1", "property": "Raman spectrum", "method": {"name": "harmonic modes at Γ, from force constants, Born charges and Raman tensors by perturbation theory in r²SCAN, with Placzek's formula for a powder's areas at 532 nm and 300 K, off resonance", "program": "The DFT code, with our own scripts for the modes, their symmetries and their areas", "known_error": "In our tests on 40 insulators, half of 110 measured Raman lines were met within 1.4%, and nine in ten within 7%; the line of largest area was the one that is measured strongest in 8 of 10 crystals (whose spectra we took from memory), and no efficiency was set against a measured one."}, "notes": ["Strongest means of largest area. Widths aren't calculated, and a narrow line may stand taller.", "Only a few kinds of bond are examined in naming a mode's motion, so it may also stretch others.", "Stability away from Γ wasn't calculated.", "The remaining notes are on the crystal's structure and ground state.", "The gap in r²SCAN is typically 20 to 30% too narrow, by our tests."], "caution": "Some of these results are doubtful; see the notes after them.", "values": {"lines_allowed_by_symmetry": 18, "strongest_line_cm-1": 141, "strongest_line_percent_of_area": 33, "strongest_line_efficiency_1e-9_per_cm_per_sr": 490, "total_efficiency_1e-9_per_cm_per_sr": 1500, "lines": [{"frequency_cm-1": 88, "symmetry": "A", "area_percent_of_strongest": 21, "kinetic_energy_and_motion": "Se 61%, Zn 30%"}, {"frequency_cm-1": 95, "symmetry": "A", "area_percent_of_strongest": 17, "kinetic_energy_and_motion": "Se 56%, Zn 29%"}, {"frequency_cm-1": 108, "symmetry": "A", "area_percent_of_strongest": 5, "kinetic_energy_and_motion": "Zn 47%, Se 36%"}, {"frequency_cm-1": 131, "symmetry": "A", "area_percent_of_strongest": 7, "kinetic_energy_and_motion": "Se 73%, Al 17%"}, {"frequency_cm-1": 141, "symmetry": "A", "area_percent_of_strongest": 100, "kinetic_energy_and_motion": "Se 86%"}, {"frequency_cm-1": 145, "symmetry": "A", "area_percent_of_strongest": 31, "kinetic_energy_and_motion": "Se 56%, Al 22%"}, {"frequency_cm-1": 177, "symmetry": "A", "area_percent_of_strongest": 70, "kinetic_energy_and_motion": "S 44%, Se 40%"}, {"frequency_cm-1": 197, "symmetry": "A", "area_percent_of_strongest": 10, "kinetic_energy_and_motion": "Se 55%, Zn 40%"}, {"frequency_cm-1": 201, "symmetry": "A", "area_percent_of_strongest": 21, "kinetic_energy_and_motion": "Se 59%, S 19%, Zn 19%"}, {"frequency_cm-1": 210, "symmetry": "A", "area_percent_of_strongest": 4, "kinetic_energy_and_motion": "Se 58%, Zn 37%"}, {"frequency_cm-1": 248, "symmetry": "A", "area_percent_of_strongest": 4, "kinetic_energy_and_motion": "Se 57%, S 24%, Al 18%"}, {"frequency_cm-1": 276, "symmetry": "A", "area_percent_of_strongest": 4, "kinetic_energy_and_motion": "S 68%; stretches Zn–S"}, {"frequency_cm-1": 332, "symmetry": "A", "area_percent_of_strongest": 1, "kinetic_energy_and_motion": "Al 75%, Se 24%"}, {"frequency_cm-1": 341, "symmetry": "A", "area_percent_of_strongest": 1, "kinetic_energy_and_motion": "Al 79%, Se 21%"}, {"frequency_cm-1": 368, "symmetry": "A", "area_percent_of_strongest": "<1", "kinetic_energy_and_motion": "Al 83%"}, {"frequency_cm-1": 375, "symmetry": "A", "area_percent_of_strongest": "<1", "kinetic_energy_and_motion": "Al 86%"}, {"frequency_cm-1": 414, "symmetry": "A", "area_percent_of_strongest": "<1", "kinetic_energy_and_motion": "Al 71%, S 27%; stretches Al–S"}, {"frequency_cm-1": 417, "symmetry": "A", "area_percent_of_strongest": "<1", "kinetic_energy_and_motion": "Al 53%, S 46%; stretches Al–S"}], "optical_modes_by_where_symmetry_allows_them": {"Raman and infrared": "18A"}, "mean_electronic_permittivity": 5.41}, "structure": {"cell": {"a": 5.504, "b": 5.517, "c": 6.625, "alpha": 114.62, "beta": 113.78, "gamma": 90.62}, "sites": [["Zn", "1a", 0, 0, 0], ["Al", "1a", 0.5109, 0.5101, 0.9999], ["Al", "1a", 0.7537, 0.2659, 0.5098], ["Se", "1a", 0.1349, 0.1237, 0.7368], ["Se", "1a", 0.3843, 0.8765, 0.2668], ["Se", "1a", 0.8911, 0.4033, 0.2669], ["S", "1a", 0.63, 0.6201, 0.7523]], "relaxed_in": "r²SCAN", "starting_structure": "a calculated one from the Open Quantum Materials Database"}, "ground_state": {"method": "r²SCAN", "program": "dft", "energy_above_hull_meV_per_atom": 6, "magnetic_order": "none"}, "notes_on_the_results": {"notes": ["The line at 177 cm⁻¹ is 70% as strong as the strongest, so the calculation's error could make them change places.", "In the vibration at 141 cm⁻¹, with the largest move of an atom taken as 0.1 Å, the first-order changes of length include +0.01 to +0.03 Å for Al–Se (2.39 to 2.40 Å long) and +0.01 to +0.05 Å for Zn–Se (2.46 to 2.47 Å long).", "For the three strongest lines, the sites with at least 15% of the kinetic energy are: Se3 (41%), Se2 (25%) and Se1 (21%) in the A line at 141 cm⁻¹; S (44%) and Se1 (27%) in the A line at 177 cm⁻¹; Se2 (28%) and Se1 (20%) in the A line at 145 cm⁻¹. An element's sites are numbered in the structure's order.", "With a least direct gap of only 3.02 eV in r²SCAN, the Raman strengths are rough, and in our test a gap of 1.2 eV gave ZnO the wrong strongest line. They grow fast as a gap narrows, so any error in the gap shows in them, and a laser of 2.33 eV that is near the real gap, or above it, gives other strengths, by resonance.", "Polar modes are given at their transverse frequencies, with only the Raman area that is scattered within about 15 cm⁻¹ of those. Their longitudinal and oblique waves scatter at other frequencies, up to 458 cm⁻¹, and are left out of the lines, the total and the shares."]}, "run_times": {"this_property": ["r²SCAN DFPT Γ-point phonons, permittivity and Born charges with their ground state (7 atoms, 4×4×4 k-mesh, further k-points of its own for the field's response): 45 s on 16 vCPUs (AMD EPYC).", "r²SCAN DFPT Raman tensors and χ⁽²⁾ with their ground state (7 atoms, 3×3×3 k-mesh, 180-point k-mesh for the density and further k-points of its own for the field's response): 3.9 min on 16 vCPUs (AMD EPYC).", "Together these used 74 vCPU-minutes."]}}